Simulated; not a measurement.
{"step": "NH* + O* → OH* + N*", "face": "C54-TiSi₂(131)", "about": "Part of a network of reactions for the thermal atomic layer deposition of TiSi2 on itself. The slab was cut from the crystal at rev-vdW-DF2's lattice (a = 4.805, b = 8.267, c = 8.541 Å), and is 7.5 Å thick, with its lowest 50% of atoms held and Si and Ti outermost. In rev-vdW-DF2 its surface energy is 10% above that of the lowest face that was tried, (111), at chemical potentials midway between those of the film's equilibria with its two neighbouring solids. In rev-vdW-DF2's tests of this slab with Cl, CO and an adatom, a finer k-mesh than the energies' moved an energy of adsorption by up to 0.01 eV (0.8%), a wider cell (where the site was the same) by 0.008 eV (0.5%), and more held layers by 0.01 eV (0.7%), where the percentages are of those energies' mean size. By rev-vdW-DF2's static energies this ending would take up more Si even at the film's Si-poor limit, so a lone fragment here binds to a face that would probably be partly covered. The film is taken to be this form of the crystal, though it may grow in another, or be amorphous.", "method": "Plane-wave PAW DFT in our DFT code. rev-vdW-DF2 made the structures and vibrations, from starts that learned potentials proposed, and r²SCAN+rVV10, optB88-vdW and RPBE are single points on those structures. optB88-vdW is close kin to rev-vdW-DF2, so their agreement shows little, and RPBE has no dispersion, so it binds large fragments too weakly. A star marks what is adsorbed. Each fragment is alone in its cell on a clean face, where a film that grows is crowded and rough. Energies are electronic, with no zero-point energy unless they say so. The slab is Ti24Si48, with its lowest 36 atoms held, in a cell of 1.11 nm² by 22.5 Å, with a dipole correction. Its k-mesh is 2×2 shifted for structures and 3×3 shifted for energies, which are extrapolated from a Gaussian smearing of 0.2 eV. Each energy had a search for lower electronic states. rev-vdW-DF2's also tested for a magnet, and the other methods have spin only where it found one. Wavenumbers are with the slab held still, so by the reduced mass the stretch of a bond to one of its atoms is too low, by up to about half where that atom is much the lighter. Reactants and products are each at their lowest found, and apart, from runs that aren't among those timed here. Atoms count as bonded within 1.22 times the sum of their covalent radii plus 0.1 Å, and hollows of different stacking aren't told apart.", "search": "The learned potential PET-MAD began 18 scans and 40 guesses with the bonds half made, and refined the lowest, which it also tried at 24 other places. Another learned potential climbed from 32 copies of the lowest tops. DFT tried 2 of the lowest paths, and a lower one may exist. Moves between sites and conformers are taken to be faster than the step. One calculator jumped between all these structures, which is the likely cause of any warning on its trajectory's energy.", "known_errors": ["Against 15 barriers of small molecules on Ru, Rh, Ir and NiAl, derived from measurements (three are those of functionals that match molecular beams, one of them RPBE), the mean absolute error was 0.41 eV (46% of the mean size) in rev-vdW-DF2, 0.50 (55%) in r²SCAN+rVV10, 0.35 (39%) in optB88-vdW and 0.16 (18%) in RPBE. On average rev-vdW-DF2 put the 7 from the gas 0.56 eV (77%) too low, the 5 splittings on the surface 0.29 eV (31%) too low and the 3 recombinations 0.28 eV (22%) too high. In rev-vdW-DF2, 29 differences between them of over 0.2 eV (0.87 on average) were 58% off, and 86% had the right sign. So rev-vdW-DF2 missed our pass mark (0.2 eV and 25%, with differences under 50% off and 85% right in sign). RPBE met it. Trends between faces are barely tested. No measured case had a halogen, a precursor or a large ligand, or was on Mo or a silicide.", "A random 162 steps were searched again on PET-MAD alone, about three times as hard and from another seed. In rev-vdW-DF2 its top was over 0.1 eV lower (about 14% of a typical barrier) in 24, and that much higher in 11. Only 10 of the lower ones were converged saddles that lead to the products, and those were at most 0.5 eV lower.", "As a test of the program alone, VASP made r²SCAN+rVV10 single points on the same structures for 1099 steps of smaller fragments without spin. Its barriers differed from our DFT code's by a mean 0.004 eV (0.6% of their mean size), and by at most 0.03."], "outcome": "The top is a saddle that was converged on DFT's forces, with a negative curvature along its mode. DFT relaxations from its two sides gave the structures before and after it. Those could stop at 0.05 eV/Å, so either may be a shelf and no true minimum.", "top_above_the_reactants_eV": {"rev-vdW-DF2": 1.95, "r²SCAN+rVV10": 2.12, "optB88-vdW": 2.0, "RPBE": 1.95, "range": "0.17 eV, 8% of their mean size (0.17 eV without RPBE)"}, "reaction_energy_eV": {"rev-vdW-DF2": 0.87, "r²SCAN+rVV10": 1.0, "optB88-vdW": 0.85, "RPBE": 0.72, "range": "0.28 eV, 33% of their mean size (0.15 eV without RPBE)", "signs": "agree"}, "rates": {"about": "By transition-state theory, at kT/h over the highest in free energy of the top and the two sides, with no tunnelling, diffusion or count of equivalent paths. Where two fragments meet, a constant is per site, and is to be multiplied by both coverages. The adsorbate's atoms vibrate harmonically on a rigid slab, with imaginary modes and those under 50 cm⁻¹ raised to that, which understates the entropy of what is loosely bound.", "°C": [200, 300, 400], "forward": {"rev-vdW-DF2_zero_point_change_to_the_top_eV": -0.13, "rev-vdW-DF2_prefactor_over_the_top_at_300_°C_per_s": "8.8e+12", "log10_rate_constant_per_s": {"rev-vdW-DF2": [-6.5, -3.1, -0.7], "r²SCAN+rVV10": [-8.3, -4.5, -1.9], "optB88-vdW": [-7.0, -3.5, -1.0], "RPBE": [-6.6, -3.1, -0.7], "range": [1.8, 1.4, 1.2], "range_without_RPBE": [1.8, 1.4, 1.2]}}, "backward": {"rev-vdW-DF2_zero_point_change_to_the_top_eV": -0.08, "rev-vdW-DF2_prefactor_over_the_top_at_300_°C_per_s": "4.8e+11", "log10_rate_constant_per_s": {"rev-vdW-DF2": [1.0, 2.9, 4.1], "r²SCAN+rVV10": [0.7, 2.6, 3.9], "optB88-vdW": [0.4, 2.3, 3.7], "RPBE": [-0.6, 1.5, 3.0], "range": [1.6, 1.4, 1.1], "range_without_RPBE": [0.6, 0.6, 0.4]}}}, "in_rev-vdW-DF2": {"apart": {"NH*": "N to 1 Si and 2 Ti", "O*": "O to 1 Si and 2 Ti", "N*": "N to 1 Si and 2 Ti", "OH*": "O to 1 Ti"}, "along_the_path": {"before": {"eV_against_the_top_on_the_structures_mesh": -1.37, "parting_N1–H2_Å": 1.02, "forming_H2–O3_Å": 2.98, "bonded": "N to 1 Si and 2 Ti; O to 2 Si and 1 Ti"}, "top": {"eV_against_the_top_on_the_structures_mesh": 0.0, "parting_N1–H2_Å": 1.36, "forming_H2–O3_Å": 1.21, "bonded": "N to 1 Si and 2 Ti; H to 1 Ti; O to 1 Si and 1 Ti"}, "after": {"eV_against_the_top_on_the_structures_mesh": -0.39, "parting_N1–H2_Å": 2.53, "forming_H2–O3_Å": 0.98, "bonded": "N to 1 Si and 2 Ti; O to 1 Si and 1 Ti"}}, "at_the_top": {"bonds_to_the_slab_Å": {"N1–Si(s)": [1.75], "N1–Ti(s)": [2.0, 2.11], "H2–Ti(s)": [2.08], "O3–Si(s)": [1.73], "O3–Ti(s)": [2.14]}, "own_bonds_Å": {"H2–O3": 1.21}, "bader_charge_e": -2.61, "bader_charges_e": {"N1": -1.76, "H2": 0.55, "O3": -1.4}, "work_function_eV": {"clean": 4.38, "with_it": 4.53}, "d_band_centre_of_the_bonded_atoms_when_clean_eV": 1.09, "largest_move_of_a_slab_atom_Å": 0.33, "wavenumbers_cm-1": "1344i 227 305 437 472 556 713 1150 1434", "structure_Å": "N1 0.00 0.00 0.91; H2 -0.64 -1.10 1.40; O3 -1.08 -2.20 1.20; Ti(s) -0.20 -1.45 -0.60; Ti(s) -1.12 1.37 -0.01; Si(s) 1.47 0.42 0.05; Si(s) -2.38 -2.70 0.17"}}, "run_times": ["a search for a fragment's poses with the learned potential PET-MAD (74 atoms): 98 s on 16 vCPUs (AMD EPYC).", "a search for a step's saddles with the learned potential PET-MAD (75 atoms): 557 s on 16 vCPUs (Intel Xeon).", "rev-vdW-DF2 search for a saddle and its ends in our DFT code, with the learned potential PET-MAD choosing the steps (75 atoms): 1,033 s on 16 vCPUs (Intel Xeon).", "rev-vdW-DF2 relaxation of a slab in our DFT code (72 atoms): 31 s on 16 vCPUs (AMD EPYC).", "rev-vdW-DF2 single point on a slab in our DFT code, with a search for lower electronic states, 3 runs (72 to 75 atoms): 17 to 219 s each on 16 vCPUs (AMD EPYC, Intel Xeon).", "r²SCAN+rVV10 single point on a slab in our DFT code, with a search for lower electronic states, 2 runs (72 to 75 atoms): 97 to 106 s each on 16 vCPUs (AMD EPYC).", "optB88-vdW single point on a slab in our DFT code, with a search for lower electronic states, 2 runs (72 to 75 atoms): 33 to 41 s each on 16 vCPUs (AMD EPYC, Intel Xeon).", "RPBE single point on a slab in our DFT code, with a search for lower electronic states, 2 runs (72 to 75 atoms): 34 to 38 s each on 16 vCPUs (AMD EPYC, Intel Xeon).", "searches for saddles and their ends with a learned potential, and not DFT (75 atoms): 12 s on one shared H100.", "rev-vdW-DF2 force constants of an adsorbate by finite differences in our DFT code (75 atoms): 168 s on 16 vCPUs (AMD EPYC)."]}